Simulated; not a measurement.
{"formula": "K3SnBr6", "space_group": "R-3", "property": "Bader charges", "method": {"name": "r²SCAN+rVV10, with Bader's analysis of the density", "program": "our DFT code", "known_error": "In our tests on over 100 crystals, our DFT code's and VASP's mean charges of an element differed by 0.01 e in the median, and by about 0.3 e at most, in perchlorates, where our DFT code's match a calculation with all the electrons."}, "notes": ["Sites are numbered by element in the order of the structure's list, and are given only where an element's atoms differ by 0.05 e or more.", "A Bader charge is not an oxidation state: in a salt it's usually smaller, and in an alloy it also counts how the atoms share the space.", "Our own script averages the atoms' charges, and gives any maximum of the density on a bond between two like atoms of a non-metal or metalloid to those atoms.", "The values leave out spin–orbit coupling."], "caution": "The crystal's structure or ground state is in some doubt; see the notes after the results.", "values": {"mean_charges_e": {"K": 0.85, "Sn": 1.5, "Br": -0.68}, "charges_of_unlike_sites_e": {"Sn1": 1.19, "Sn2": 1.82, "Br1": -0.76, "Br2": -0.59}, "mean_basin_volumes_Å3": {"K": 22.3, "Sn": 19.0, "Br": 43.0}}, "structure": {"cell": {"a": 12.595, "c": 16.149}, "sites": [["K", "18f", 0.0567, 0.46, 0.3804], ["Sn", "3a", 0, 0, 0], ["Sn", "3b", 0, 0, 0.5], ["Br", "18f", -0.0121, 0.1901, 0.8977], ["Br", "18f", 0.0504, 0.1882, 0.4037]], "relaxed_in": "r²SCAN+rVV10", "starting_structure": "a calculated one from the Alexandria database"}, "ground_state": {"method": "r²SCAN+rVV10", "program": "our DFT code", "energy_above_hull_meV_per_atom": 67, "magnetic_order": "none"}, "notes_on_the_results": {"notes": ["The basins leave out 7% of the cell, where the density is under 0.001 electrons per bohr³.", "The remaining notes are on the crystal's structure and ground state.", "In r²SCAN+rVV10, a gap as narrow as this crystal's is often half the real one, or less."]}, "run_times": {"this_property": ["Our DFT code, r²SCAN+rVV10 single point with Bader charges (20 atoms, 54 k-points): 13 s on 16 vCPUs (Intel Xeon)."]}}